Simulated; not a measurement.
{"formula": "NaBiCrMoO8", "space_group": "I-4", "property": "relaxed structure and formation energy", "method": {"name": "r²SCAN", "program": "our DFT code", "known_error": "On oxides and halides in our tests, it missed measured formation enthalpies by 0.07 eV per atom and volumes by 1% on average. Its competing phases and elements may have used any of our builds. Put on one zero, their energies agreed within 0.13 meV per atom in nine of ten, but about one magnetic run in fifty ended in another state."}, "notes": ["A learned potential took the relaxation's first steps, and DFT finished it. No distortion of lower symmetry was looked for, except any that an order of spins or orbitals brings, so the crystal may be unstable against one.", "The values with spin–orbit coupling rest on a further run, with no atom moved. All the others leave it out. In our tests on four compounds of Pb, formation energies lay 0.12 eV per atom below measured enthalpies on average without the coupling, and 0.03 below with it.", "The hull is built from a list of measured and predicted phases of these elements, in the same method. Most of those were relaxed by a learned potential and then loosely by DFT, which in a few left the potential's cell as it was.", "In our tests the cohesive energies of 22 transition metals missed by 0.4 eV per atom on average, and a compound carries its elements' errors in proportion.", "Without spin–orbit coupling, which lowers free atoms of Tl, Pb, Bi and Po, the cohesive energy is too high.", "A label such as O1 counts that element's sites, in the structure's order.", "Our list of phases has no other structure of this formula, so none was compared.", "With spin–orbit coupling a gap in r²SCAN is usually too narrow, so it needn't be nearer the real one than the gap without."], "values": {"formation_energy_eV_per_atom": -1.926, "energy_above_hull_meV_per_atom": 6, "cohesive_energy_eV_per_atom": 4.86, "band_gap_eV": 2.16, "gap_is_direct": false, "least_direct_gap_eV": 2.25, "density_g_per_cm3": 5.45, "volume_Å3_per_atom": 12.9, "magnetic_order": "none", "formation_energy_with_spin_orbit_eV_per_atom": -1.878, "band_gap_with_spin_orbit_eV": 2.01, "least_direct_gap_with_spin_orbit_eV": 2.16, "dimensions_of_bonding": 3, "is_polar": false, "nearest_neighbours_Å": {"Cr–O": 1.65, "Mo–O": 1.77, "Bi–O": 2.41, "Na–O": 2.48}, "neighbours": {"Na": "8 O (4 at 2.48 and 4 at 2.56 Å) [NaO₈ triangular dodecahedron]", "Bi": "8 O (4 at 2.41 and 4 at 2.49 Å) [BiO₈ triangular dodecahedron]", "Cr": "4 O at 1.65 Å [CrO₄ tetrahedron, angles 107 to 114°]", "Mo": "4 O at 1.77 Å [MoO₄ tetrahedron]", "O1": "1 Mo at 1.77 Å, 1 Bi at 2.41 Å and 1 Na at 2.48 Å", "O2": "1 Cr at 1.65 Å, 1 Bi at 2.49 Å and 1 Na at 2.56 Å"}, "shortest_distances_of_other_pairs_Å": {"Na–Mo": 3.65, "Bi–Cr": 3.65, "Na–Bi": 3.89, "Na–Cr": 3.89, "Bi–Mo": 3.89, "Cr–Mo": 3.89}, "lowest_mixture_of_other_formulas": [{"formula": "NaBiCr2O8", "space_group": "I-4m2", "share_of_atoms": 0.5, "formation_energy_eV_per_atom": -1.816, "structure_is_from": "Alexandria"}, {"formula": "NaBiMo2O8", "space_group": "I-4", "share_of_atoms": 0.5, "formation_energy_eV_per_atom": -2.047, "structure_is_from": "the Materials Project"}], "energy_above_that_mixture_meV_per_atom": 6}, "structure": {"cell": {"a": 5.158, "c": 11.635}, "sites": [["Na", "2a", 0, 0, 0], ["Bi", "2c", 0, 0.5, 0.25], ["Cr", "2d", 0, 0.5, 0.75], ["Mo", "2b", 0, 0, 0.5], ["O", "8g", 0.1343, 0.2536, 0.416], ["O", "8g", 0.1421, 0.7273, 0.8274]], "relaxed_in": "r²SCAN", "before_relaxation": {"source": "a calculated one from the Open Quantum Materials Database", "space_group": "I-4", "cell": {"a": 5.123, "c": 11.543}, "sites": [["Na", "2a", 0, 0, 0], ["Bi", "2c", 0, 0.5, 0.25], ["Cr", "2d", 0, 0.5, 0.75], ["Mo", "2b", 0, 0, 0.5], ["O", "8g", 0.1427, 0.2565, 0.4156], ["O", "8g", 0.146, 0.7301, 0.8293]]}}, "repeats": [{"of": "relaxation and ground state", "report": ["VASP relaxed NaBiCrMoO₈ again in r²SCAN, from our DFT code's structure but with its own starting spins, with VASP's own PAW files and energies of the elements. Our DFT code's values are in brackets.", "It has space group I-4, with a = 5.158 Å (5.158 Å), c = 11.632 Å (11.635 Å), and no atom shifted by more than 0.003 Å within the cell.", "Formation energy: −1.935 eV per atom (−1.926).", "Volume: 12.89 Å³ per atom (12.90).", "Gap: 2.16 eV (2.16)."], "run_times": {"this_calculation": ["The learned potential PET-OMat, finite-difference Hessian to precondition DFT's relaxation (12 atoms): 8 s on 4 vCPUs (Intel Xeon)."]}}], "notes_on_the_results": {"notes": ["Through its 8 O, Na shares edges with 4 Bi, and corners with 4 Cr and 4 Mo. Through its 8 O, Bi shares edges with 4 Na, and corners with 4 Cr and 4 Mo. Through its 4 O, Cr shares corners with 4 Na and 4 Bi. Through its 4 O, Mo shares corners with 4 Na and 4 Bi.", "The formation energy is relative to bcc Na, rhombohedral Bi, antiferromagnetic bcc Cr, bcc Mo and O₂ molecules.", "No moments survive from a start with parallel spins.", "The band gap is indirect, from the zone-boundary point k = (0.5, 0.5, 0.5) to a point near k = (0.5, 0.02, 0). The least direct gap lies at the zone-boundary point k = (0.5, 0, 0.5). Here k is in the reciprocal axes of the conventional cell.", "Without spin–orbit coupling, a wide gap in r²SCAN of an oxide of Bi is typically within about 10% of the measured edge of absorption."]}, "run_times": {"relaxation_and_ground_state": ["The learned potential PET-OMat, first guess at the structure, which DFT may not use (12 atoms): 12 s on 4 vCPUs (AMD EPYC).", "Our DFT code, r²SCAN single point, 3 runs (12 atoms): from 7 s (36 k-points) to 24 s (245 k-points) on 4 vCPUs, summing to 44 s.", "Our DFT code, r²SCAN relaxation (12 atoms, 75 k-points, 5 steps): 14 s on 4 vCPUs (Intel Xeon).", "Our DFT code, r²SCAN single point with band energies, 2 runs (12 atoms, 75 k-points): 26 s (bands at 45 k-points) and 31 s (bands at 82 k-points) on 4 vCPUs (AMD EPYC).", "Our DFT code, r²SCAN+SOC single point with band energies (12 atoms, 36 k-points, bands at 11 k-points): 19 s on 4 vCPUs (Intel Xeon).", "Our DFT code, r²SCAN+SOC single point with band energies (12 atoms, 36 k-points, with a search for the band edges over many further k-points): 5 s on 16 vCPUs (AMD EPYC).", "Together these used 11 vCPU-minutes."]}}